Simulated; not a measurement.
{"formula": "CaP3", "space_group": "C2/m", "property": "Bader charges", "method": {"name": "r²SCAN, with Bader's analysis of the density", "program": "our DFT code", "known_error": "In our tests on over 100 crystals, our DFT code's and VASP's mean charges of an element differed by 0.01 e in the median, and by about 0.3 e at most, in perchlorates, where our DFT code's match a calculation with all the electrons."}, "notes": ["Sites are numbered by element in the order of the structure's list, and are given only where an element's atoms differ by 0.05 e or more.", "A Bader charge is not an oxidation state: in a salt it's usually smaller, and in an alloy it also counts how the atoms share the space.", "Our own script averages the atoms' charges, and gives any maximum of the density on a bond between two like atoms of a non-metal or metalloid to those atoms."], "caution": "The crystal's structure or ground state is in some doubt; see the notes after the results.", "structure": {"cell": {"a": 11.104, "b": 7.363, "c": 4.342, "beta": 112.33}, "sites": [["Ca", "4i", 0.1823, 0, 0.0491], ["P", "4i", 0.3994, 0, 0.8042], ["P", "8j", 0.0934, 0.2541, 0.4671]], "relaxed_in": "r²SCAN", "starting_structure": "a calculated one from the Alexandria database"}, "values": {"mean_charges_e": {"Ca": 1.47, "P": -0.49}, "charges_of_unlike_sites_e": {"P1": -0.19, "P2": -0.64}, "mean_basin_volumes_Å3": {"Ca": 14.1, "P": 22.7}}, "ground_state": {"method": "r²SCAN", "program": "our DFT code", "energy_above_hull_meV_per_atom": 34, "magnetic_order": "none"}, "notes_on_the_results": {"notes": ["The remaining notes are on the crystal's structure and ground state.", "The crystal lies 34 meV per atom above another structure of this formula, one from the Materials Project in space group P-1.", "At its size, the gap in r²SCAN is typically 20 to 40% too narrow, by our tests, and can be under half the real one."]}, "run_times": {"this_property": ["Our DFT code, r²SCAN single point with Bader charges (8 atoms, 288 k-points): 15 s on 4 vCPUs (Intel Xeon)."]}}